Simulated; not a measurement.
{"formula": "LiSc2MgHg4", "space_group": "R-3m", "property": "orbital make-up of the electronic states", "method": {"name": "r²SCAN, with Löwdin's projections of the states", "program": "our DFT code", "known_error": "In our tests on 61 crystals, our DFT code and VASP agreed within 0.05 eV on a centre and 1 point on a share nine times in ten, but another choice of orbitals often changes a share by 10 to 60% of itself, and typically moves a centre by 0.1 eV, or by 0.3 for an early metal's d and 0.7 for a metal's p."}, "notes": ["Our DFT code projects the states on free atoms' orbitals, made orthogonal by Löwdin's method, and our own script averages over energy, so counts and shares are approximate.", "A shell's centre is the mean energy of the middle 80% of its filled states, over all its element's atoms, and its marks are the means around their 10% and 90% points. Its count includes its share of the bonds, so a formally empty shell has one too.", "Energies are from the Fermi level, and states are counted down to −17 eV. A shell may have gaps between its marks, so its centre is a mean and needn't be a level. Weight in a distant band can pull a mark far out, and the centre too.", "Densities of states are of both spins, and are converged to about 5%, except beside narrow peaks and in dips. Those at the Fermi level are averaged over about 0.1 eV, so beside a steep edge they take in its tail.", "The d shell of Sc is wide enough to take in part of the neighbours' states, so its weight in the filled states and at the Fermi level can be too high.", "These states are calculated without spin–orbit coupling, which would split Hg 5d."], "caution": "Some of these results are doubtful; see the notes after them.", "values": {"filled_shells": {"Sc 3d": {"electrons_per_atom": 2.3, "centre_eV": -1.68, "lower_mark_eV": -6.4, "upper_mark_eV": -0.2}, "Hg 5d": {"electrons_per_atom": 9.9, "centre_eV": -7.83, "lower_mark_eV": -8.3, "upper_mark_eV": -7.3}}, "states_at_the_fermi_level_per_eV_per_atom": 0.36, "mean_states_per_eV_per_atom_in_ranges_from_the_fermi_level": {"−1.5 to 0 eV": 0.51, "−0.3 to 0 eV": 0.47, "0 to 0.3 eV": 0.31, "0 to 1.5 eV": 0.46}, "shares_at_the_fermi_level_percent": {"Sc 3d": 54, "Hg 5d": 2, "the rest": 44}, "states_at_the_fermi_level_per_eV_per_atom_of_its_element": {"Sc 3d": 0.78, "Hg 5d": 0.017}}, "structure": {"cell": {"a": 4.838, "c": 23.704}, "sites": [["Li", "3a", 0, 0, 0], ["Sc", "6c", 0, 0, 0.2492], ["Mg", "3b", 0, 0, 0.5], ["Hg", "6c", 0, 0, 0.1218], ["Hg", "6c", 0, 0, 0.3723]], "relaxed_in": "r²SCAN", "starting_structure": "a calculated one from the Alexandria database"}, "ground_state": {"method": "r²SCAN", "program": "our DFT code", "energy_above_hull_meV_per_atom": 0, "magnetic_order": "none"}, "notes_on_the_results": {"notes": ["Within 1.5 eV of the Fermi level the density of states, per eV and atom and averaged over about 0.1 eV, is highest (1.76) at the upper end of that range. Within 1.5 eV of the Fermi level it is lowest (0.29) at +0.85 eV.", "The rest of the states lies in shells that aren't named, such as most elements' outer s, or in no orbital, as between the atoms. At the Fermi level it is so large that the named shells are a poor description. Most metals' empty p shells aren't projected on, so their neighbours' counts and shares take in part of that weight."]}, "run_times": {"this_property": ["Our DFT code, r²SCAN single point with density of states (8 atoms, 9×9×9 k-mesh, 16×16×16 k-mesh for the density of states): 34 s on 16 vCPUs (Intel Xeon)."]}}